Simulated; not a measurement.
{"formula": "NbFeSb", "space_group": "F-43m", "property": "self-trapping of a carrier as a small polaron", "of": {"carrier": "hole"}, "method": {"name": "r²SCAN supercell at one k-point, searched from several distortions in PBEsol, with the carrier's self-interaction avoided by taking its energy from an orbital of the distorted, neutral cell and its forces from a run with a twentieth of it", "program": "VASP 6.6.1, with our DFT code for the permittivities", "known_error": "In 34 cases in oxides and halides, of which only three were free holes, it agreed with measurement on whether a carrier traps itself."}, "notes": ["The supercell has 48 atoms, and its images lie 10.3 Å apart. In that cell, at one mean-value k-point, away from Γ, VASP relaxed three starting distortions with PBEsol, in which none bound the hole, and then the likeliest of them with r²SCAN. In r²SCAN, at that k-point, the undistorted cell's highest filled orbital is 83% on Fe and 13% on Nb, counting only what lies within spheres about the atoms.", "The values leave out spin–orbit coupling."], "caution": "The crystal's structure or ground state is in some doubt; see the notes after the results.", "values": {"trapping_energy_eV": 0.0}, "structure": {"cell": {"a": 5.925}, "sites": [["Nb", "4a", 0, 0, 0], ["Fe", "4c", 0.25, 0.25, 0.25], ["Sb", "4b", 0.5, 0.5, 0.5]], "relaxed_in": "r²SCAN", "starting_structure": "a calculated one from the Materials Project"}, "ground_state": {"method": "r²SCAN", "program": "our DFT code", "energy_above_hull_meV_per_atom": 0, "magnetic_order": "none"}, "notes_on_the_results": {"notes": ["No self-trapped hole was found. From the likeliest starting structure it spread too far to count as localised in both functionals, even when the forces that it exerts on the atoms were artificially increased. So the trapping energy is given as 0. A large polaron, wider than the cell, isn't ruled out.", "A starting distortion around a single atom was calculated for Fe, Nb and Sb. The ions of Fe are kept low-spin, and the method hasn't been tested on them.", "The remaining notes are on the crystal's structure and ground state.", "Without spin–orbit coupling, a narrow gap in r²SCAN of a compound of Sb, Te, Hg or Tl can be too wide as well as too narrow."]}, "run_times": {"this_property": ["Our DFT code, r²SCAN single point (3 atoms, 6×6×6 k-mesh): 4 s on 4 vCPUs (AMD EPYC).", "Our DFT code, r²SCAN DFPT Γ-point phonons, permittivity and Born charges with their ground state (3 atoms, 432 k-points, further k-points of its own for the field's response): 15 s on 4 vCPUs (AMD EPYC)."]}}